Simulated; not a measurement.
{"formula": "BaZn3Al4", "space_group": "P4/mmm", "property": "electric field gradients and quadrupole couplings", "method": {"name": "r²SCAN", "program": "dft", "known_error": "In our tests on 74 crystals, 83 quadrupole couplings of various elements lay typically 10% from the measured ones, and within 25% four times in five, though small ones can be far off."}, "notes": ["The gradients are for atoms at rest. Vzz is the tensor's principal value of largest size. A coupling is the size of eQVzz/h, for the isotope's tabulated quadrupole moment Q (Stone, IAEA, INDC(NDS)-0833, 2021). A site's number counts its element's sites in the structure's order."], "caution": "Some of these results are doubtful; see the notes after them.", "structure": {"cell": {"a": 4.367, "c": 8.472}, "sites": [["Ba", "1a", 0, 0, 0], ["Zn", "1b", 0, 0, 0.5], ["Zn", "2h", 0.5, 0.5, 0.1547], ["Al", "4i", 0, 0.5, 0.3299]], "relaxed_in": "r²SCAN", "starting_structure": "a calculated one from the Alexandria database"}, "values": {"sites": {"Ba": {"Vzz_1e21_V_per_m2": 6.91, "asymmetry": 0.0, "isotope": "137Ba", "quadrupole_coupling_size_MHz": 39.4, "highest_NQR_line_MHz": 19.7}, "Zn1": {"Vzz_1e21_V_per_m2": 1.55, "asymmetry": 0.0, "isotope": "67Zn", "quadrupole_coupling_size_MHz": 4.56, "highest_NQR_line_MHz": 1.37}, "Zn2": {"Vzz_1e21_V_per_m2": -2.37, "asymmetry": 0.0, "isotope": "67Zn", "quadrupole_coupling_size_MHz": 7.0, "highest_NQR_line_MHz": 2.1}, "Al": {"Vzz_1e21_V_per_m2": -1.02, "asymmetry": 0.04, "Vzz_axis": "along c (towards a neighbouring Al)", "isotope": "27Al", "quadrupole_coupling_size_MHz": 3.62, "highest_NQR_line_MHz": 1.09}}}, "ground_state": {"method": "r²SCAN", "program": "dft", "energy_above_hull_meV_per_atom": 38, "magnetic_order": "none"}, "notes_on_the_results": {"notes": ["By Löwdin's projections, Al's p orbital along the axis of Vzz holds 0.86 electrons, and the two across it 0.79 each on average. These counts move charge from anions to cations, so they compare only between sites with like neighbours, and to about 0.03 electron. In our tests an imbalance of under 0.2 electron followed the gradient poorly.", "At Ba, Zn1 and Zn2, a coarser mesh of k-points may change the gradient by up to a quarter, or by 0.04 × 10²¹ V/m² where it is small."]}, "run_times": {"this_property": ["r²SCAN single point with electric field gradients (8 atoms, 2,366 k-points): 11 s on 16 vCPUs (AMD EPYC).", "r²SCAN single point with electric field gradients (8 atoms, 1,152 k-points): 18 s on 4 vCPUs (AMD EPYC).", "r²SCAN single point (8 atoms, 512 k-points): 11 s on 4 vCPUs (AMD EPYC).", "Together these used 4.9 vCPU-minutes."]}}